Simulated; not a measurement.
{"formula": "NbMo2Te4Se2", "space_group": "R3m", "property": "orbital make-up of the electronic states", "method": {"name": "r²SCAN+rVV10, with Löwdin's projections of the states", "program": "our DFT code", "known_error": "In our tests on 61 crystals, our DFT code and VASP agreed within 0.05 eV on a centre and 1 point on a share nine times in ten, but another choice of orbitals often changes a share by 10 to 60% of itself, and typically moves a centre by 0.1 eV, or by 0.3 for an early metal's d and 0.7 for a metal's p."}, "notes": ["Our DFT code projects the states on free atoms' orbitals, made orthogonal by Löwdin's method, and our own script averages over energy, so counts and shares are approximate.", "A shell's centre is the mean energy of the middle 80% of its filled states, over all its element's atoms, and its marks are the means around their 10% and 90% points. Its count includes its share of the bonds, so a formally empty shell has one too.", "Energies are from the Fermi level, and states are counted down to −17 eV. A shell may have gaps between its marks, so its centre is a mean and needn't be a level. Weight in a distant band can pull a mark far out, and the centre too.", "Densities of states are of both spins, and are converged to about 5%, except beside narrow peaks and in dips. Those at the Fermi level are averaged over about 0.1 eV, so beside a steep edge they take in its tail.", "The rest of the states lies in shells that aren't named, such as most elements' outer s, or in no orbital, as between the atoms. Most metals' empty p shells aren't projected on, so their neighbours' counts and shares take in part of that weight.", "These states are calculated without spin–orbit coupling, which would split Se 4p and Te 5p."], "caution": "The crystal's structure or ground state is in some doubt; see the notes after the results.", "structure": {"cell": {"a": 3.518, "c": 61.637}, "sites": [["Nb", "3a", 0, 0, 0], ["Mo", "3a", 0, 0, 0.2246], ["Mo", "3a", 0, 0, 0.4431], ["Te", "3a", 0, 0, 0.0805], ["Te", "3a", 0, 0, 0.139], ["Te", "3a", 0, 0, 0.5287], ["Te", "3a", 0, 0, 0.5872], ["Se", "3a", 0, 0, 0.3066], ["Se", "3a", 0, 0, 0.3602]], "relaxed_in": "r²SCAN+rVV10", "starting_structure": "a calculated one from the Alexandria database"}, "values": {"filled_shells": {"Nb 4d": {"electrons_per_atom": 4.0, "centre_eV": null, "lower_mark_eV": null, "upper_mark_eV": -0.5}, "Mo 4d": {"electrons_per_atom": 5.5, "centre_eV": -2.18, "lower_mark_eV": -6.0, "upper_mark_eV": -0.4}, "Te 5s": {"electrons_per_atom": 1.8, "centre_eV": -11.18, "lower_mark_eV": -12.3, "upper_mark_eV": -6.6}, "Te 5p": {"electrons_per_atom": 4.0, "centre_eV": -2.96, "lower_mark_eV": -5.2, "upper_mark_eV": -0.8}, "Se 4p": {"electrons_per_atom": 4.3, "centre_eV": -2.99, "lower_mark_eV": -4.9, "upper_mark_eV": -1.3}}, "states_at_the_fermi_level_per_eV_per_atom": 0.26, "mean_states_per_eV_per_atom_in_ranges_from_the_fermi_level": {"−1.5 to 0 eV": 0.79, "−0.3 to 0 eV": 0.51, "0 to 0.3 eV": 0.22, "0 to 1.5 eV": 0.17}, "shares_at_the_fermi_level_percent": {"Nb 4d": 35, "Mo 4d": 35, "Te 5p": 16, "Se 4p": 10, "Te 5s": 1, "the rest": 3}, "states_at_the_fermi_level_per_eV_per_atom_of_its_element": {"Nb 4d": 0.81, "Mo 4d": 0.41, "Te 5s": 0.008, "Te 5p": 0.091, "Se 4p": 0.12}}, "ground_state": {"method": "r²SCAN+rVV10", "program": "our DFT code", "energy_above_hull_meV_per_atom": 3, "magnetic_order": "antiferromagnetic"}, "notes_on_the_results": {"notes": ["Part of Nb 4d lies far down, among the s bands, which pull its lower mark down to −7.9 eV, and can pull its centre too, which comes out at −2.79 eV, so neither is given as a value.", "Within 1.5 eV of the Fermi level the density of states, per eV and atom and averaged over about 0.1 eV, is highest (1.27) at the lower end of that range. Within 1.5 eV of the Fermi level it is lowest (0.023) at +1.05 eV.", "The remaining notes are on the crystal's structure and ground state.", "The crystal's relaxation began in space group P3m1 with 9 atoms in the primitive cell, and didn't keep that symmetry.", "DFT often gives a metal weak moments that the real one lacks, so this one's may not be real."]}, "run_times": {"this_property": ["Our DFT code, r²SCAN+rVV10 single point with density of states (36 atoms, 90 k-points, 456-point k-mesh for the density of states, spin-polarised): 14 min on 16 vCPUs (AMD EPYC)."]}}